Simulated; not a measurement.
{"formula": "AgSbF6", "space_group": "Ia-3", "property": "Mössbauer parameters", "of": {"nucleus": "121Sb"}, "method": {"name": "r²SCAN", "program": "dft", "known_error": "In our tests its isomer shifts missed 16 measured ones by 0.5 mm/s on average, and its quadrupole couplings missed 83 measured ones of various elements, three of them Sb's, by 10% in the median."}, "notes": ["The parameters are for atoms at rest. Velocities are for the γ ray of 37.13 keV. The coupling is eQVzz, for the ground level's tabulated quadrupole moment Q of −543 mb (Stone, IAEA, INDC(NDS)-0833, 2021).", "The isomer shift is against InSb, from the density at the nucleus by a straight line that is fitted to the measured shifts of 16 sites. In our tests that line put InSb itself at +0.47 mm/s, and not at zero. How well it ranks similar crystals hasn't been tested.", "Spin–orbit coupling is left out, which can move the gradients at and beside Sb. In our tests it moved some heavy elements' by next to nothing, and Bi's in Bi₂Se₃ by over half.", "The remaining notes are on the crystal's structure and ground state.", "r²SCAN puts Cu's and Ag's filled d levels too high, so such a compound's gap is typically 1 to 2 eV too narrow, and can close.", "With spin–orbit coupling a gap in r²SCAN is usually too narrow, so it needn't be nearer the real one than the gap without."], "caution": "The crystal's structure or ground state is in some doubt; see the notes after the results.", "values": {"sites": {"Sb": {"isomer_shift_mm_per_s": 9.72, "quadrupole_coupling_mm_per_s": 0.28, "Vzz_1e21_V_per_m2": -0.64, "asymmetry": 0, "Vzz_axis": "along ⟨111⟩"}}}, "structure": {"cell": {"a": 9.72}, "sites": [["Ag", "8a", 0, 0, 0], ["Sb", "8b", 0.25, 0.25, 0.25], ["F", "48e", 0.1039, 0.1361, 0.3118]], "relaxed_in": "r²SCAN", "starting_structure": "a measured one from the Crystallography Open Database"}, "ground_state": {"method": "r²SCAN", "program": "dft", "energy_above_hull_meV_per_atom": 0, "magnetic_order": "none"}, "notes_on_the_results": {"notes": ["By Löwdin's projections, Sb's valence shell holds 0.88 s and 1.45 p electrons, of which the p orbital along the axis of Vzz holds 0.49 electrons, and the two across it 0.48 each on average. These counts move charge from anions to cations, so they compare only between sites with like neighbours, and to about 0.03 electron. In our tests an imbalance of under 0.2 electron followed the gradient poorly. In a few test crystals an s electron was worth about −19 mm/s of shift, and a p electron +1.", "The remaining notes are on the crystal's structure and ground state.", "Learned potentials relaxed some other structures of this formula and put them higher, and DFT didn't calculate them, so one may still be lower.", "The ground state's band edges weren't searched for again with spin–orbit coupling, so its gap with that may be too wide."]}, "run_times": {"this_property": ["r²SCAN single point with electric field gradients (32 atoms, 5×5×5 k-mesh): 6 s on 16 vCPUs (AMD EPYC).", "r²SCAN single point (32 atoms, 5×5×5 k-mesh): 9 s on 16 vCPUs (AMD EPYC).", "Together these used 4.0 vCPU-minutes."]}}